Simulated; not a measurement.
{"formula": "HfTa2AlC2", "space_group": "P6_3/mmc", "property": "plasma frequency and Fermi velocity", "method": {"name": "r²SCAN", "program": "The DFT code and BoltzTraP2 26.3.1", "known_error": "In our tests on 28 metals, its plasma frequencies missed the measured ones by 13% in the median and were mostly too high, most of all in the magnets Fe and FeSn, at 1.7 and 2.6 times the measured."}, "notes": ["BoltzTraP2 interpolated the bands from 644 irreducible k-points. The sums over the Fermi surface are at 300 K, without spin–orbit coupling. The plasma frequency is Drude's, unscreened. All electrons are taken to have one mean free path λ, which isn't calculated. Correlations that make electrons heavier are left out."], "structure": {"cell": {"a": 3.146, "c": 19.189}, "sites": [["Hf", "2a", 0, 0, 0], ["Ta", "4f", "1/3", "2/3", 0.1356], ["Al", "2b", 0, 0, 0.25], ["C", "4f", "1/3", "2/3", 0.5733]], "relaxed_in": "r²SCAN", "starting_structure": "a calculated one, made by putting other elements into a structure from the Materials Project or the Crystallography Open Database and relaxing it with the learned potential PET-OMat"}, "values": {"plasma_frequency_eV": 3.83, "rms_fermi_velocity_1e5_m_per_s": 5.61, "resistivity_times_mean_free_path_1e-16_ohm_m2": 19.2, "lowest_plasma_frequency_eV": 2.14, "highest_plasma_frequency_eV": 4.43, "resistivity_times_mean_free_path_along_best_axis_1e-16_ohm_m2": 14.5, "resistivity_times_mean_free_path_along_worst_axis_1e-16_ohm_m2": 53.4}, "ground_state": {"method": "r²SCAN", "program": "dft", "energy_above_hull_meV_per_atom": 2, "magnetic_order": "none"}, "notes_on_the_results": {"notes": ["The plasma frequency is 4.43 eV in the ab plane and 2.14 along c, with a root mean square of 3.83. On their own k-mesh, these sums have 0.24 states per eV and atom at the Fermi level.", "The resistivity times λ is 14.5 × 10⁻¹⁶ Ω m² in the ab plane and 53.4 along c, with a harmonic mean of 19.2."]}, "run_times": {"this_property": ["r²SCAN single point with band energies (12 atoms, 294 k-points, bands at 54 k-points): 17 s on 4 vCPUs (AMD EPYC).", "r²SCAN single point with band energies, 6 runs (12 atoms, 294 k-points): from 11 s (bands at 144 k-points) to 25 s (bands at 644 k-points) on 16 vCPUs (AMD EPYC), summing to 1.8 min.", "BoltzTraP2, band interpolation and Boltzmann transport, 4 runs (12 atoms): from 5 s (5 bands, 54 irreducible k-points) to 7 s (7 bands, 644 irreducible k-points) on 4 vCPUs (Intel Xeon), summing to 22 s.", "Together these used 31 vCPU-minutes."]}}